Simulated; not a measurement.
{"formula": "CaBi2Ta2O9", "space_group": "Cmc2_1", "property": "point defect", "of": {"defect": "La on Ca's site"}, "method": {"name": "HSE06 supercell at one k-point, with the atoms held where r²SCAN left them after a search in PBEsol, and corrected for its size", "program": "VASP 6.6.1, with our DFT code for the band gap and the permittivities, and pydefect 0.10.1 for the correction", "known_error": "Twenty donors' levels were 0.13 eV from measured ones on average, but the eight deeper than 0.1 eV were 0.3 off and the worst 1.2."}, "notes": ["Charges from +1 to −1 were calculated, in a supercell of 112 atoms whose images lie 11.0 Å apart. There, at one mean-value k-point, away from Γ, VASP relaxed ten defect structures with PBEsol, and then, with r²SCAN, the best at each charge that the defect held. A relaxation stops, often at its first step in the second functional, once it is predicted to gain under 4 meV more in the first or 8 meV in the second, and that gain is counted. One that runs out of steps may have up to 50 meV left. The size correction (after Kumagai and Oba) uses a static permittivity of 55 to 68 by axis.", "Only the nearest neighbours are listed, so longer bonds may be left out.", "The remaining notes are on the crystal's structure and ground state.", "With spin–orbit coupling a gap in r²SCAN is usually too narrow, so it needn't be nearer the real one than the gap without."], "caution": "Some of these results are doubtful; see the notes after them.", "structure": {"cell": {"a": 25.101, "b": 5.435, "c": 5.491}, "sites": [["Ca", "4a", 0, 0.2447, 0], ["Bi", "8b", 0.1989, 0.2213, 0.0418], ["Ta", "8b", 0.0815, 0.2525, 0.4659], ["O", "4a", 0, 0.3274, 0.4297], ["O", "8b", 0.0615, 0.0371, 0.7342], ["O", "8b", 0.0858, 0.4483, 0.1515], ["O", "8b", 0.1543, 0.1722, 0.4522], ["O", "8b", 0.251, 0.484, 0.2635]], "relaxed_in": "r²SCAN", "starting_structure": "a measured one from the Crystallography Open Database"}, "values": {"host_band_gap_eV": 4.25, "stable_charges": [1, 0], "further_charges_may_be_stable": true, "transition_levels": [{"charges": "+1/0", "above_valence_band_eV": 4.25, "below_conduction_band_eV": 0.0, "kind": "shallow donor"}]}, "ground_state": {"method": "r²SCAN", "program": "our DFT code", "energy_above_hull_meV_per_atom": 0, "magnetic_order": "none"}, "notes_on_the_results": {"notes": ["VASP then ran HSE06 on two of the defect's structures and on the perfect cell, with the atoms held. Those are the states that were stable in r²SCAN or might become so, with any other spin that lay lowest in PBEsol but that neither of the two could hold, and the hybrid hasn't tested any other charge. The valence-band top is the perfect cell's highest level, moved by r²SCAN's step from its k-point to the true top, and the gap of 4.3 eV is HSE06's by our DFT code. These values leave out spin–orbit coupling, which narrows the ground state's gap by 0.15 eV.", "As the Fermi level rises through the gap, the defect's charge goes from +1 to 0. (+1/0) is shallow: no deeper state of its electron was found, and a hydrogen-like model with a calculated band mass of 0.83 free-electron masses binds it by under 0.01 eV. No negative state was found to be stable in the gap (but no starting structure put a second electron into the first one's distortion).", "Counting from the valence-band top, the study from r²SCAN's energies, in the same gap, has (+1/0) at 4.13 eV. That study's energy at a charge of 0 isn't plain r²SCAN's, whose self-interaction tends to spread a carrier. The trapped electron's energy is taken from its orbital, as calculated in the same structure without that carrier. Not all of that study's levels are settled.", "At a charge of +1, it has 8 O at 2.38 to 2.60 Å, where Ca had 8 O at 2.36 to 2.56 Å.", "At a charge of 0, HSE06 leaves a force of 1.3 eV/Å, net of any in the perfect cell, on an atom of a localised state that misses being stable by 0.07 eV, so that state might gain up to some tenths of an eV by relaxing.", "Where La has a partly filled d or f shell, its levels are less sure, since its structures and spins come from semilocal functionals, and a hybrid too can misplace such a shell. At a charge of −1 the extra electrons spread widely from each of the search's usual starting structures that settled in PBEsol, whose conduction band lies too low. So four distorted starting structures were relaxed again at a k-point where that band lies 0.36 eV higher. None gave a settled structure with those electrons localised in the gap. A DX centre isn't ruled out.", "A shallow level's depth isn't the hybrid's own, since the model takes its mass and permittivity from the study in r²SCAN. In such a compound of Bi and Ta, HSE06's gap may be too wide as well as too narrow, and the levels' depths err with it.", "The remaining notes are on the crystal's structure and ground state.", "Learned potentials relaxed some other structures of this formula and put them higher, and DFT didn't calculate them, so one may still be lower.", "Without spin–orbit coupling, a wide gap in r²SCAN of an oxide of Bi is typically within about 10% of the measured edge of absorption."]}, "run_times": {"this_property": ["Our DFT code, r²SCAN single point (28 atoms, 36 k-points): 22 s on 4 vCPUs (AMD EPYC).", "Our DFT code, HSE06 single point with band energies (28 atoms, 20 k-points, bands at 2 k-points): 2.3 min on 16 vCPUs (AMD EPYC).", "Our DFT code, r²SCAN single point with band energies (28 atoms, 72 k-points, bands at 4 k-points): 21 s on 16 vCPUs (AMD EPYC).", "Our DFT code, r²SCAN DFPT Γ-point phonons, permittivity and Born charges with their ground state (28 atoms, 36 k-points, further k-points of its own for the field's response): 5.5 min on 4 vCPUs (Intel Xeon 6975P-C).", "Our DFT code, r²SCAN DFPT Γ-point phonons with their ground state (28 atoms, 100 k-points): 2.7 min on 16 vCPUs (AMD EPYC).", "pydefect, finite-size charge corrections, 18 runs: 2 to 3 s each on 4 vCPUs (AMD EPYC), summing to 41 s.", "Its runs, timed or not, include those on the perfect crystal, and the semilocal search for the defect's structures."]}}